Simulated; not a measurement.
{"formula": "SrIn2Sn2", "space_group": "I4/mmm", "property": "Bader charges", "method": {"name": "r²SCAN, with Bader's analysis of the density", "program": "our DFT code", "known_error": "In our tests on over 100 crystals, our DFT code's and VASP's mean charges of an element differed by 0.01 e in the median, and by about 0.3 e at most, in perchlorates, where our DFT code's match a calculation with all the electrons."}, "notes": ["A Bader charge is not an oxidation state: in a salt it's usually smaller, and in an alloy it also counts how the atoms share the space.", "Our own script averages the atoms' charges, and gives any maximum of the density on a bond between two like atoms of a non-metal or metalloid to those atoms.", "Electrons between the atoms, as in an electride, count as an atom's unless the density has a maximum there.", "The values leave out spin–orbit coupling.", "The remaining notes are on the crystal's structure and ground state.", "r²SCAN puts grey tin, the reference for Sn, about 0.1 eV per atom too far below white tin, the metal (against the real difference in Mehl et al., arXiv:2010.07168). So a metal's formation energy can be about 0.1 eV too high for each Sn atom, as our fit to measured intermetallics also finds, with a wide scatter. That changes its energy above the hull only where elemental Sn is a competing phase."], "caution": "The crystal's structure or ground state is in some doubt; see the notes after the results.", "structure": {"cell": {"a": 5.3, "c": 10.894}, "sites": [["Sr", "2a", 0, 0, 0], ["In", "4e", 0, 0, 0.3724], ["Sn", "4d", 0, 0.5, 0.25]], "relaxed_in": "r²SCAN", "starting_structure": "a calculated one from the Alexandria database"}, "values": {"mean_charges_e": {"Sr": 1.45, "In": -0.18, "Sn": -0.55}, "mean_basin_volumes_Å3": {"Sr": 23.6, "In": 29.4, "Sn": 35.3}}, "ground_state": {"method": "r²SCAN", "program": "our DFT code", "energy_above_hull_meV_per_atom": 72, "magnetic_order": "none"}, "notes_on_the_results": {"notes": ["The remaining notes are on the crystal's structure and ground state.", "Another structure of this formula, one from Alexandria in space group P-3m1, lies 64 meV per atom below the crystal."]}, "run_times": {"this_property": ["Our DFT code, r²SCAN single point with Bader charges (5 atoms, 600 k-points): 18 s on 4 vCPUs (Intel Xeon)."]}}